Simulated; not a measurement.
{"formula": "K3Sc3MoO8", "space_group": "C2/m", "property": "relaxed structure and formation energy", "method": {"name": "r²SCAN+U (U = 2.7 eV on Mo)", "program": "our DFT code", "known_error": "On oxides and halides with a U in our tests, it missed measured formation enthalpies by 0.03 eV per atom and volumes by 1% on average. Its competing phases and elements may have used any of our builds. Put on one zero, their energies agreed within 0.13 meV per atom in nine of ten, but about one magnetic run in fifty ended in another state."}, "notes": ["A learned potential took the relaxation's first steps, and DFT finished it. No distortion of lower symmetry was looked for, except any that an order of spins or orbitals brings, so the crystal may be unstable against one.", "The hull is built from a list of measured and predicted phases of these elements, in the same method. Most of those were relaxed by a learned potential and then loosely by DFT, which in a few left the potential's cell as it was.", "The energies of the metals with a U, and of O₂, F₂ and Cl₂, each have a shift that is fitted to measured formation enthalpies.", "A label such as K1 counts that element's sites, in the structure's order.", "The formation energy is relative to bcc K, hcp Sc (ferromagnetic in r²SCAN, unlike the real metal; the moments lower that metal by about 40 meV per Sc atom), Mo's fitted energy and O₂'s fitted energy.", "Our list of phases has no other structure of this formula, so none was compared.", "In r²SCAN+U, our DFT code puts Mo₂O₃, of which our lists have no measured sample, 0.2 eV per Mo below a mixture of Mo and MoO₂, with the metal at its fitted energy. VASP, whose U acts on other orbitals, puts it 0.1 eV above. So the energy of a reaction in which trivalent Mo changes its valence is unsure by a few tenths of an eV per Mo, which can bear on the energy above the hull. The U also works against Mo–Mo bonds, and removes the pairs of MoO₂'s measured structure.", "Its gap is called direct or indirect in the zone of the magnetic cell, which is twice as large as the crystal's primitive cell and folds its bands.", "The gap in r²SCAN+U may be too narrow, but a U on Mo or W can also open a gap in a crystal that is really a metal.", "r²SCAN+U can choose the wrong magnetic order, or give one to a crystal that really has none.", "With a U, an order of the d orbitals can distort a crystal far more than it really does."], "caution": "Some of these results are doubtful; see the notes after them.", "structure": {"cell": {"a": 11.072, "b": 6.321, "c": 7.188, "beta": 120.84}, "sites": [["K", "2a", 0, 0, 0], ["K", "4e", 0.25, 0.25, 0], ["Sc", "2d", 0, 0.5, 0.5], ["Sc", "4f", 0.25, 0.25, 0.5], ["Mo", "2c", 0, 0, 0.5], ["O", "4i", 0.2232, 0, 0.6717], ["O", "4i", 0.277, 0, 0.3268], ["O", "8j", 0.0235, 0.2392, 0.3303]], "relaxed_in": "r²SCAN+U (U = 2.7 eV on Mo)", "before_relaxation": {"source": "a calculated one from the Alexandria database", "space_group": "R-3m", "cell": {"a": 6.428, "c": 18.726}, "sites": [["K", "9d", 0.5, 0, 0.5], ["Sc", "9e", 0.5, 0, 0], ["Mo", "3a", 0, 0, 0], ["O", "6c", 0, 0, 0.2758], ["O", "18h", 0.1625, 0.8375, 0.057]]}}, "values": {"formation_energy_eV_per_atom": -2.909, "energy_above_hull_meV_per_atom": 29, "band_gap_eV": 1.57, "gap_is_direct": false, "least_direct_gap_eV": 1.59, "density_g_per_cm3": 3.66, "volume_Å3_per_atom": 14.4, "magnetic_order": "antiferromagnetic", "kind_of_order_is_decided_in_this_method": true, "net_moment_μB_per_formula_unit": 0.0, "dimensions_of_bonding": 3, "is_polar": false, "nearest_neighbours_Å": {"Mo–O": 2.04, "Sc–O": 2.12, "K–O": 2.71}, "neighbours": {"K1 and K2": "6 O at 2.71 to 2.75 Å", "Sc1 and Sc2": "6 O at 2.12 to 2.16 Å [ScO₆ octahedron, angles 80 to 100°]", "Mo": "6 O (4 at 2.04 and 2 at 2.12 Å) [MoO₆ octahedron, angles 83 to 97°]", "O1 and O3": "2 Sc at 2.12 to 2.16 Å, 1 Mo at 2.04 to 2.12 Å and 2 K at 2.71 to 2.73 Å", "O2": "3 Sc (1 at 2.12 and 2 at 2.13 Å) and 3 K (2 at 2.72 and 1 at 2.75 Å)"}, "shortest_distances_of_other_pairs_Å": {"K–K": 3.16, "Sc–Sc": 3.16, "Sc–Mo": 3.16, "K–Sc": 3.59, "K–Mo": 3.59}, "lowest_mixture_of_other_formulas": [{"formula": "KScO2", "space_group": "R-3m", "share_of_atoms": 0.444, "formation_energy_eV_per_atom": -3.099, "structure_is_from": "the Materials Project"}, {"formula": "K2MoO4", "space_group": "C2/m", "share_of_atoms": 0.311, "formation_energy_eV_per_atom": -2.199, "structure_is_from": "the Materials Project"}, {"formula": "Sc2O3", "space_group": "Ia-3", "share_of_atoms": 0.222, "formation_energy_eV_per_atom": -3.946, "structure_is_from": "the Materials Project"}, {"formula": "Mo", "share_of_atoms": 0.022}], "energy_above_that_mixture_meV_per_atom": 29}, "notes_on_the_results": {"notes": ["The crystal's structure is within 0.1 Å of space group R-3m.", "The crystal's relaxation began in space group R-3m with 15 atoms in the primitive cell, and didn't keep that symmetry.", "Through its 6 O, each Sc shares edges with 4 Sc and 2 Mo. Through its 6 O, Mo shares edges with 6 Sc. That count leaves out K.", "The lowest calculated mixture of competing phases rests on the fitted energy of Mo, with which that metal's compounds are usually off by 0.1 eV for each of its atoms, and seldom by over 0.3. Alloys and other metal-rich compounds of Mo are left out in r²SCAN+U, and one of them might lower the mixture.", "Occupations of the d shells' natural orbitals, out of 1 for each spin, with U = 2.7 eV on Mo: Mo, majority 0.98 × 2, 0.38, 0.34, 0.27 and minority 0.34, 0.32, 0.21, 0.17, 0.16.", "The electrons with a U may settle in several states, and this is the lowest that a search found in this cell. The orbitals with a U have less symmetry than the starting structure, and the atoms were free to follow."]}, "run_times": {"relaxation_and_ground_state": ["The learned potential PET-MAD, first guess at the structure, which DFT may not use (15 atoms): 18 s on 4 vCPUs (AMD EPYC).", "Our DFT code, r²SCAN+U single point (15 atoms, 50 k-points, spin-polarised): 28 s on 4 vCPUs (Intel Xeon).", "Our DFT code, r²SCAN+U search for the lowest filling of the orbitals, 3 runs (spin-polarised, light settings): from 67 s (30 atoms, 8 k-points) to 2.4 min (15 atoms, 16 k-points) on 4 vCPUs (Intel Xeon), summing to 4.7 min.", "Our DFT code, r²SCAN+U single point, 18 runs: from 14 s (15 atoms, 30 k-points, spin-polarised, light settings) to 46 s (30 atoms, 15 k-points, spin-polarised, light settings) on 4 vCPUs (Intel Xeon), summing to 7.8 min.", "Our DFT code, r²SCAN+U single point, 3 runs (30 atoms, spin-polarised): from 13 s (18 k-points, light settings) to 59 s (90 k-points) on 16 vCPUs (Intel Xeon), summing to 87 s.", "Our DFT code, r²SCAN+U relaxation, 4 runs (15 atoms, spin-polarised): from 13 s (48 k-points, 7 steps) to 17 s (48 k-points, 5 steps) on 16 vCPUs (Intel Xeon), summing to 62 s.", "Our DFT code, r²SCAN+U single point with band energies, 2 runs (30 atoms, 90 k-points, spin-polarised): 32 s (bands at 36 k-points) and 81 s (bands at 74 k-points) on 16 vCPUs.", "Together these used 2.1 vCPU-hours."]}}